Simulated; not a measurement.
{"material": "A free film of non-polar orthorhombic (Pbcn) Hf0.5Zr0.5O2 with (101) faces, 5 layers of cations thick, at its crystal's own lattice, bare", "series": ["A free film of non-polar orthorhombic (Pbcn) Hf0.5Zr0.5O2 with (101) faces, at its crystal's own lattice, bare. What changes is the thickness.", "A free film of Hf0.5Zr0.5O2 with faces that come from the fluorite cube's {110}, 5 layers of cations thick, at its crystal's own lattice, bare. What changes is the phase and its face.", "A free film of a compound in the phase non-polar orthorhombic (Pbcn) with (101) faces, 5 layers of cations thick, at its crystal's own lattice, bare. What changes is the compound."], "method": "Plane-wave PAW DFT in VASP 6.6.1, with static nuclei and a 600 eV cutoff, on a neutral periodic film of Hf5Zr5O20 with 14 Å of vacuum and a dipole correction. It was cut from the crystal's r²SCAN+rVV10 structure (indexed on a cell of 4.949, 5.694 and 5.209 Å at 90.0°, 90.0° and 90.0°), with a face of 5.694 × 7.185 Å at 90.0°. Hf and Zr fill alternate planes, which cross the film. Energies are on a 2×1 k-mesh that is shifted off Γ. Levels are on a 2×2 one with Γ, which can miss a band's edge, and so are HSE06's energies, as differences from r²SCAN+rVV10's. One-shot HSE06 is HSE06's energy and levels on r²SCAN+rVV10's orbitals, without self-consistency. There is no vibrational energy, substrate or electrode. The learned potential PET-MAD, with an electrostatic term of ours, relaxed 852 arrangements of a face on 3 cuts of the crystal, with the inside held, and then 53 whole films. It also relaxed 18 starts made from the forms that like films take at another thickness or strain, in a smaller cell or in a like compound, or from its own with Hf and Zr exchanged. With steps from PET-MAD, r²SCAN+rVV10 relaxed 3 structures, and this is the lowest that keeps the phase. The others ended -0.12 and +0.24 eV from it. No larger cell was searched, and no other phase unless this film or a like one fell into it. Every atom was free, with no symmetry. The other functionals' values are single points on that structure and on its crystal's. By our own marks, a film keeps its phase if at most a twentieth of its middle layers' bonds break, as few are new, and as vectors they lie within 0.35 Å of the crystal's on average. A bond that moves by over 1.2 Å counts as broken.", "known_errors": ["r²SCAN+rVV10's bare surface energies, as means over Wulff shapes, against 17 measured on oxides, nearly all by calorimetry on powders: 28% off on average (our mark is 25%), and 7 are too large in size; the changes between them are 79% off (mark 50%), and 37 of 49 go the right way. This missed our marks. The measurements disagree too: monoclinic ZrO2 has 3.45 J/m² by its heat of solution (Radha et al., 2009), and 1.93 by that of adsorbing water (Drazin and Castro, 2015).", "r²SCAN+rVV10's shifts of the outer atoms, against 18 from diffraction on TiO2, Al2O3, MgO and ZnO: 64% off on average (our mark is 40%), and 12 are too large in size; 16 of 18 have the right sign. This missed our marks.", "The crystals' ionisation energies in HSE06, one-shot or self-consistent, against 9 from photoemission on oxides and GaN: 7% off on average (our mark is 10%), and 3 are too large in size; the changes between them are 71% off (mark 50%), and 24 of 27 go the right way. This missed our marks.", "A search with twice the effort, from another seed, found a lower form, by over 0.02 J/m², in 0 of 40 bare films that keep their phase. The largest gain was 0.00 J/m², or 0% of their mean surface energy.", "The records give the forms so found, but a film with no such start may have missed as much.", "In PBEsol, Quantum ESPRESSO's energies for each area differ from VASP's by 1.1% on average, in 82 of our bare films.", "On average over the 306 of our bare Hf0.5Zr0.5O2 films that had both, one-shot HSE06 differs from self-consistent HSE06 by 0.2% in the energy for each area, +0.05 eV (+0.6%) in the ionisation energy and +0.13 eV (+2.4%) in the gap."], "doubts": ["Some of these results are doubtful; see the notes after them."], "thickness_at_the_crystal's_density_nm": 0.9, "r²SCAN+rVV10_phase": "Of the 30 bonds that its middle has as cut, it has broken 1, and it has made 1 new. As vectors they lie 0.34 Å from the crystal's. The coordination there is 5.7. So it keeps its phase. It is only metastable, as another film that was found lies 0.12 eV a cell (12 meV per cation) lower in r²SCAN+rVV10, at the same lattice. Of the 30 bonds that that one's middle has as cut, it has broken 1, and it has made 3 new. As vectors they lie 0.55 Å from the crystal's. The coordination there is 5.9. So it has left its phase, as it was cut. Of the compound's crystals that we calculated, each turned and strained to fit, the nearest to its middle is non-polar orthorhombic (Pbcn), with the atoms a root-mean-square 0.48 Å off, and the next is polar orthorhombic (Pca2₁), at 0.51 Å. That is no close fit.", "energies": {"about": "The film's energy over that of its crystal, for the area of its two faces, so it's their mean.", "surface_energy_J_per_m2": {"r²SCAN+rVV10": 1.86, "r²SCAN": 1.66, "PBEsol": 1.54, "LDA": 1.751, "one-shot HSE06": 1.59, "HSE06": 1.586, "spread_as_percent_of_the_main_value": 17}, "the_compound's_usual_phase": "monoclinic (P2₁/c)", "the_film's_energy_over_that_phase's_crystal_meV_per_cation": {"r²SCAN+rVV10": 1082.1, "r²SCAN": 955.1, "PBEsol": 932.8, "LDA": 1088.8, "one-shot HSE06": 894.4, "HSE06": 893.9}, "its_own_crystal's_part_of_that_meV_per_cation": {"r²SCAN+rVV10": 131.9, "r²SCAN": 107.4, "PBEsol": 146.2, "LDA": 194.4, "one-shot HSE06": 82.2, "HSE06": 84.1}}, "r²SCAN+rVV10_stress": {"about": "The film's stress beyond its crystal's, as the mean of its two faces. It's positive where a face would shrink, and x is along the cell's first axis.", "surface_stress_N_per_m": {"xx": 2.4, "yy": 5.95, "xy": 1.03}}, "levels_eV": {"the_top's_vacuum_over_the_bottom's": {"r²SCAN+rVV10": 0.37, "r²SCAN": 0.37, "PBEsol": 0.34, "LDA": 0.34, "HSE06": 0.39}, "about_the_edges": "Against the vacuum beside each face. The film's own edges are its last filled and first empty levels, wherever in the film they lie. The crystal's edges are those of the bulk, placed by the mean potential at the middle layers' cations, so they leave out surface states and confinement.", "the_film's_own_edges": {"r²SCAN+rVV10": {"top": {"ionisation_energy": 6.68, "electron_affinity": 2.42}, "bottom": {"ionisation_energy": 6.31, "electron_affinity": 2.05}, "gap": 4.26}, "one-shot HSE06": {"top": {"ionisation_energy": 7.43, "electron_affinity": 2.02}, "bottom": {"ionisation_energy": 7.06, "electron_affinity": 1.65}, "gap": 5.41}, "HSE06": {"top": {"ionisation_energy": 7.38, "electron_affinity": 2.12}, "bottom": {"ionisation_energy": 6.99, "electron_affinity": 1.73}, "gap": 5.27}}, "the_crystal's_edges": {"r²SCAN+rVV10": {"top": {"ionisation_energy": 6.91, "electron_affinity": 1.79}, "bottom": {"ionisation_energy": 6.54, "electron_affinity": 1.42}, "gap": 5.12}, "one-shot HSE06": {"top": {"ionisation_energy": 7.67, "electron_affinity": 1.33}, "bottom": {"ionisation_energy": 7.29, "electron_affinity": 0.96}, "gap": 6.33}, "HSE06": {"top": {"ionisation_energy": 7.63, "electron_affinity": 1.4}, "bottom": {"ionisation_energy": 7.24, "electron_affinity": 1.01}, "gap": 6.23}}}, "r²SCAN+rVV10_structure": {"about": "Coordinations are Hoppe's effective ones, with their weighted bond lengths. An anion's charge is Bader's, with its hydrogens'. A face's anions are those down to 1.2 Å under its outer layer of cations.", "space_group_within_0.05_A": "P1", "its_cut_leaves_two_like_faces": true, "the_crystal": {"coordination": 5.8, "bond_A": 2.089, "bader_charge_e": 2.68, "anions": ["8 O on 3 cations at 2.10 Å, -1.34 e"]}, "layers_of_cations_from_the_top": {"coordination": [5.1, 5.4, 5.7, 5.6, 4.5], "bond_A": [2.089, 2.111, 2.076, 2.102, 2.047], "bader_charge_e": [2.61, 2.65, 2.65, 2.66, 2.59]}, "spacings_between_them_A": [1.266, 2.031, 1.851, 1.554], "their_changes_from_the_crystal's_percent": [-29.4, 13.2, 3.2, -13.4], "each_face's_anions_and_any_foreign_ones_inside": {"top": ["2 O on 2 cations at 2.02 Å, -1.26 e", "3 O on 3 cations at 2.14 Å, -1.32 e"], "bottom": ["2 O on 2 cations at 2.01 Å, -1.25 e", "3 O on 3 cations at 2.16 Å, -1.35 e"]}, "cell_A": [[5.694, 0.0, 0.0], [0.0, 7.185, 0.0], [0.0, 0.0, 22.2]], "fractional_positions": {"O": "0.1336 0.4900 0.6849; 0.9924 0.9702 0.6631; 0.5741 0.6560 0.6611; 0.4291 0.0255 0.6510; 0.8411 0.2668 0.6080; 0.3590 0.3461 0.5884; 0.9310 0.7141 0.5782; 0.4092 0.7364 0.5652; 0.0956 0.0361 0.5226; 0.6035 0.0590 0.5154; 0.6178 0.4599 0.4956; 0.1162 0.4803 0.4767; 0.8642 0.7692 0.4444; 0.3632 0.8318 0.4309; 0.4281 0.2063 0.4164; 0.9134 0.2299 0.4011; 0.4956 0.5065 0.3510; 0.0456 0.5515 0.3468; 0.6375 0.8904 0.3431; 0.2033 0.0444 0.3151", "Hf": "0.1526 0.2340 0.6511; 0.6689 0.5120 0.5865; 0.1547 0.7577 0.5008; 0.6938 0.0058 0.4240; 0.2158 0.2959 0.3526", "Zr": "0.2367 0.7400 0.6493; 0.7129 0.9742 0.5998; 0.3056 0.2527 0.5025; 0.7709 0.5036 0.4125; 0.3187 0.7869 0.3440"}}, "notes_on_the_results": {"doubts": ["No barrier towards the lower film was calculated, so this one may only rest on a shoulder on the way there."]}, "run_times": ["a crystal's r²SCAN+rVV10 relaxation in VASP, with steps from PET-MAD, 5 runs (12 to 24 atoms): 246 to 776 s each on 16 vCPUs (AMD EPYC, Intel Xeon).", "a search of the faces with the learned potential PET-MAD, 3 runs (30 atoms): 222 to 483 s each on 16 vCPUs (AMD EPYC, Intel Xeon).", "a film's r²SCAN+rVV10 relaxation in VASP, with steps from PET-MAD, 3 runs (30 atoms): 314 to 463 s each on 16 vCPUs (AMD EPYC, Intel Xeon).", "relaxations with the learned potential PET-MAD, 4 runs (30 atoms): 39 to 62 s each on 8 vCPUs (AMD EPYC, Intel Xeon).", "a film's single points in VASP, in r²SCAN+rVV10, r²SCAN, PBEsol and the LDA, with Bader's charges by critic2 (30 atoms): 544 s on 16 vCPUs (AMD EPYC).", "a film's one-shot HSE06 single point in VASP, after one in r²SCAN+rVV10 (30 atoms): 475 s on 16 vCPUs (AMD EPYC).", "a film's HSE06 single point in VASP, after one in r²SCAN+rVV10 (30 atoms): 1,463 s on 32 vCPUs (AMD EPYC).", "a crystal's single points in VASP, in r²SCAN+rVV10, r²SCAN, PBEsol and the LDA, with Bader's charges by critic2 (12 atoms): 194 s on 8 vCPUs (Intel Xeon).", "a crystal's one-shot HSE06 single point in VASP, after one in r²SCAN+rVV10, 3 runs (12 atoms): 189 to 210 s each on 8 vCPUs (AMD EPYC, Intel Xeon).", "a crystal's HSE06 single point in VASP, after one in r²SCAN+rVV10, 3 runs (12 atoms): 631 to 1,028 s each on 32 vCPUs (AMD EPYC, Intel Xeon).", "a crystal's single points in VASP, in r²SCAN+rVV10, r²SCAN, PBEsol and the LDA, with Bader's charges by critic2, 2 runs (12 atoms): 199 to 322 s each on 16 vCPUs (AMD EPYC, Intel Xeon)."]}